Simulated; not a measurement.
{"material": "YPd2Si2", "structure_type": "ThCr2Si2 type", "space_group": "I4/mmm (139)", "method": "Plane-wave PAW DFT, on a perfect, fully ordered crystal. r²SCAN, PBEsol and RPBE each relaxed it at 0 K within its space group, and searched its primitive cell for a lower electronic or magnetic state. Each keeps its own lattice. The main method is r²SCAN, whose lattice and moments any further method takes, with no such search. Spin–orbit coupling is left out unless it's named. Each film or square line is a flawless single crystal at 295 K, with the bulk's bands, and with walls that are assumed to scatter every electron diffusely. Grain boundaries, liners, surface states and confinement are left out, so the narrowest widths only show that model's limit. It's solved in the relaxation-time approximation, in which each state takes the transport time of the nearest patch of the Fermi surface in the bulk's full Boltzmann solution for scattering by phonons. A mean is over 192 evenly spread orientations, as for long grains in series.", "lab_check": "This model passed its lab check on elemental metals' films. With diffuse faces the main method differed from 16 measured rises in resistivity of thin single-crystal films, of 6 elemental metals and nearly all from one laboratory, by 39% on average (12 too low), where our limit for passing is 50%, and gave about half of the one magnet's. It differed from 12 less certain values by a factor of 1.5 on average. An earlier study of this model missed a stricter limit on more films. Lines are unchecked. No compound has a firm check.", "conventional_cell_by_method": {"r²SCAN": {"a_A": 4.1348, "c_A": 9.9264}, "PBEsol": {"a_A": 4.0952, "c_A": 9.9142}, "RPBE": {"a_A": 4.1858, "c_A": 10.04}}, "primitive_cell_in_r²SCAN": {"vectors_A": [[-2.0674, 2.0674, 4.9632], [2.0674, -2.0674, 4.9632], [2.0674, 2.0674, -4.9632]], "fractional_sites": [["Y", 0.0, 0.0, 0.0], ["Si", 0.6171, 0.6171, 0.0], ["Si", 0.3829, 0.3829, 0.0], ["Pd", 0.75, 0.25, 0.5], ["Pd", 0.25, 0.75, 0.5]]}, "largest_difference_from_a_fuller_solution_on_the_Cartesian_axes_at_5_to_20_nm_percent": {"r²SCAN": 1.5, "PBEsol": 1.3, "RPBE": 1.4, "r²SCAN with spin–orbit coupling": 1.3}, "widths_nm": [2, 3, 4, 5, 7, 10, 15, 20, 30, 50], "mean_resistivity_uohm_cm": {"r²SCAN": {"bulk": 16.6, "film": [45.9, 37.1, 32.3, 29.4, 25.8, 23.1, 20.8, 19.7, 18.6, 17.8], "line": [79.2, 58.8, 48.4, 42.1, 34.8, 29.2, 24.9, 22.7, 20.6, 18.9]}, "PBEsol": {"bulk": 17.3, "film": [46.2, 37.5, 32.8, 29.9, 26.4, 23.7, 21.5, 20.4, 19.3, 18.4], "line": [78.5, 58.6, 48.5, 42.3, 35.2, 29.7, 25.5, 23.3, 21.2, 19.6]}, "RPBE": {"bulk": 18.1, "film": [48.2, 39.1, 34.2, 31.2, 27.5, 24.7, 22.4, 21.3, 20.1, 19.3], "line": [82.2, 61.2, 50.6, 44.1, 36.6, 30.9, 26.5, 24.3, 22.1, 20.5]}, "r²SCAN with spin–orbit coupling": {"bulk": 16.9, "film": [46.4, 37.5, 32.7, 29.8, 26.2, 23.4, 21.2, 20.0, 18.9, 18.1], "line": [80.0, 59.4, 48.9, 42.6, 35.2, 29.6, 25.2, 23.1, 20.9, 19.2]}}, "least_and_most_of_the_orientations_tried_in_r²SCAN_uohm_cm": {"film": {"5 nm": [13.7, 38.6], "10 nm": [11.3, 29.9], "20 nm": [9.93, 25.2]}, "line": {"5 nm": [19.7, 56.3], "10 nm": [14.1, 38.2], "20 nm": [11.3, 29.1]}}, "by_top_face_in_r²SCAN_uohm_cm": {"(001), with the current along [100]": {"film": {"5 nm": 36.6, "10 nm": 29.4, "20 nm": 25.1}, "line": {"5 nm": 55.6, "10 nm": 37.8, "20 nm": 28.8}}, "(001), with the current at right angles to [100]": {"film": {"5 nm": 36.6, "10 nm": 29.4, "20 nm": 25.1}, "line": {"5 nm": 55.6, "10 nm": 37.7, "20 nm": 28.8}}, "(100), with the current along [010]": {"film": {"5 nm": 34.9, "10 nm": 27.7, "20 nm": 24.0}, "line": {"5 nm": 55.6, "10 nm": 37.7, "20 nm": 28.8}}, "(100), with the current at right angles to [010]": {"film": {"5 nm": 13.7, "10 nm": 11.3, "20 nm": 9.93}, "line": {"5 nm": 19.7, "10 nm": 14.1, "20 nm": 11.3}}, "(110), with the current along [1-11]": {"film": {"5 nm": 19.2, "10 nm": 15.5, "20 nm": 13.5}, "line": {"5 nm": 28.5, "10 nm": 19.8, "20 nm": 15.6}}, "(110), with the current at right angles to [1-11]": {"film": {"5 nm": 27.8, "10 nm": 22.7, "20 nm": 20.0}, "line": {"5 nm": 45.1, "10 nm": 31.1, "20 nm": 24.0}}, "(101), with the current along [010]": {"film": {"5 nm": 38.0, "10 nm": 29.1, "20 nm": 24.5}, "line": {"5 nm": 56.3, "10 nm": 38.2, "20 nm": 29.1}}, "(101), with the current at right angles to [010]": {"film": {"5 nm": 17.8, "10 nm": 14.0, "20 nm": 12.1}, "line": {"5 nm": 23.6, "10 nm": 17.0, "20 nm": 13.6}}, "(111), with the current along [1-10]": {"film": {"5 nm": 32.3, "10 nm": 26.6, "20 nm": 23.5}, "line": {"5 nm": 47.9, "10 nm": 34.9, "20 nm": 27.8}}, "(111), with the current at right angles to [1-10]": {"film": {"5 nm": 15.5, "10 nm": 12.6, "20 nm": 11.1}, "line": {"5 nm": 22.3, "10 nm": 15.8, "20 nm": 12.6}}}, "mean_resistivity_of_a_10_nm_line": {"range_across_methods_as_percent_of_their_mean": 5.7, "over_copper's_in_the_same_functional": {"r²SCAN": 3.6, "PBEsol": 3.71, "RPBE": 3.57, "r²SCAN with spin–orbit coupling": 3.65}}, "mean_resistivity_of_a_5_nm_line": {"range_across_methods_as_percent_of_their_mean": 4.7, "over_copper's_in_the_same_functional": {"r²SCAN": 2.9, "PBEsol": 2.95, "RPBE": 2.86, "r²SCAN with spin–orbit coupling": 2.93}}, "run_times": ["r²SCAN relaxation of the crystal, with a search for lower electronic states, in the DFT code (5 atoms): 206 s on 32 vCPUs (AMD EPYC).", "PBEsol relaxation of the crystal, with a search for lower electronic states, in the DFT code (5 atoms): 156 s on 32 vCPUs (AMD EPYC).", "RPBE relaxation of the crystal, with a search for lower electronic states, in the DFT code (5 atoms): 160 s on 32 vCPUs (AMD EPYC).", "r²SCAN phonons and phonon-limited resistivity, in the DFT code (5 atoms): 1,190 s on 32 vCPUs (AMD EPYC).", "PBEsol phonons and phonon-limited resistivity, in the DFT code (5 atoms): 487 s on 32 vCPUs (AMD EPYC).", "RPBE phonons and phonon-limited resistivity, in the DFT code (5 atoms): 865 s on 32 vCPUs (AMD EPYC).", "r²SCAN with spin–orbit coupling phonons and phonon-limited resistivity, in the DFT code (5 atoms): 398 s on one H100."]}